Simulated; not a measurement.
{"formula": "Nb", "space_group": "Im-3m", "property": "the elastic constants, and the bulk, shear and Young's moduli", "method": {"name": "small strains, starting from the crystal as relaxed in OFR2", "program": "VASP 6.6.1", "run_in": "OFR2", "as_run": ["VASP strained the relaxed crystal, in OFR2."], "in_general": "The cell is strained slightly along each independent direction, its atoms are relaxed, and the elastic constants are read from the stresses, in the ground state's own method and magnetic order. The moduli are Hill's means for a dense polycrystal at 0 K. They say how a perfect crystal gives at first, and nothing of when it yields or breaks. Our DFT code, VASP or ABINIT gives the forces and stresses, and our own scripts fit the constants to them. Outside our DFT code they also relax the atoms, and they correct VASP's stress for its cutoff."}, "notes": ["VASP strained the relaxed crystal, in OFR2."], "values": {"bulk_modulus_in_GPa": 180, "shear_modulus_in_GPa": 29, "Young's_modulus_in_GPa": 82}, "structure": {"cell": {"a": 3.293}, "sites": [["Nb", "2a", 0, 0, 0]], "relaxed_in": "OFR2", "starting_structure": "a measured one from the Crystallography Open Database"}, "notes_on_the_results": {"notes": ["Elastic constants in GPa (atoms relaxed under strains of about 2%): C₁₁ = 250, C₁₂ = 144, C₄₄ = 18.6.", "A polycrystal, by Hill's mean: bulk modulus 180 GPa, shear modulus 28.7 GPa, Young's modulus 81.8 GPa, Poisson's ratio 0.42."]}, "run_times": {"this_calculation": ["The learned potential PET-OMat, finite-difference Hessian to precondition DFT's relaxation, 2 runs (1 atom): 1 s each on 4 vCPUs (Intel Xeon).", "VASP, OFR2 relaxation in a fixed cell for the elastic constants, 2 runs (1 atom, 29×29×29 k-mesh, 1 step): 6.7 to 7.8 min each on 16 vCPUs (AMD EPYC).", "Together these used 3.9 vCPU-hours."]}}